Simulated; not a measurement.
{"series": "Ions by the loss of X from HfHX3, in the gas", "what_changes": "the ligand X", "about": "These values are gathered from the members' own records, and the series may have further members that aren't given here. A pair of members is compared in the methods that have both. The methods disagree on it if two put it in opposite orders, each by more than any stated margin, and it's otherwise too close to tell if one is within that margin. Signs are counted likewise. A percentage is null where the mean size is within the margin. Agreement between methods doesn't show that they're right.", "quantities": [{"quantity": "the threshold at 0 K of dissociative attachment, with the electron on what is lost, in eV", "methods_and_checks": ["A threshold is the least energy that an electron has to bring for the parts at rest, with no barrier or resonance calculated, and a negative one means that the step gives out energy. Single points in PySCF, in a triple-zeta basis with diffuse functions (quadruple zeta for CCSD(T)), on ωB97X-D3(BJ) structures, with a shared spin–orbit shift and, unless the value is vertical, zero-point energy. A member may never have been made. Each ion has the lowest form that any start reached. Other isomers weren't searched for, and may lie lower. Thresholds of attachment aren't checked against measurements."], "members": [{"member": "e⁻ + HfH(iPr)3 → HfH(iPr)2 + iPr⁻ (X = iPr, isopropyl)", "ωB97M-V": 3.54, "PBE0-D3(BJ)": 3.49, "r²SCAN-D4": 3.36, "B2GP-PLYP-D3(BJ)": 3.6}, {"member": "e⁻ + HfH(vinyl)3 → HfH(vinyl)2 + C2H3⁻ (X = vinyl, vinyl)", "note": "HfH(vinyl)3 has 3 further Hf–C contacts at a bonding distance (2.61 Å) and 3 further Hf–H contacts at a bonding distance (2.36, 2.37 Å). HfH(vinyl)2 has 2 further Hf–C contacts at a bonding distance (2.51 Å) and 2 further Hf–H contacts at a bonding distance (2.24 Å).", "ωB97M-V": 3.08, "PBE0-D3(BJ)": 3.16, "r²SCAN-D4": 3.09, "B2GP-PLYP-D3(BJ)": 3.24, "CCSD(T)": 3.12}, {"member": "e⁻ + HfHF3 → HfHF2 + F⁻ (X = F)", "ωB97M-V": 3.8, "PBE0-D3(BJ)": 3.75, "r²SCAN-D4": 3.82, "B2GP-PLYP-D3(BJ)": 3.77, "CCSD(T)": 3.81}, {"member": "e⁻ + HfHCl3 → HfHCl2 + Cl⁻ (X = Cl)", "ωB97M-V": 1.82, "PBE0-D3(BJ)": 1.83, "r²SCAN-D4": 1.85, "B2GP-PLYP-D3(BJ)": 1.92, "CCSD(T)": 1.86}, {"member": "e⁻ + HfH(NMe2)3 → HfH(NMe2)2 + NMe2⁻ (X = NMe2, dimethylamido)", "ωB97M-V": 3.86, "PBE0-D3(BJ)": 3.72, "r²SCAN-D4": 3.63, "B2GP-PLYP-D3(BJ)": 3.93}], "agreement": {"margin": 0.05, "all methods": {"on_each_member's_sign": {"agree": 5, "disagree": 0}, "on_each_pair's_order": {"agree": 9, "disagree": 1}}, "PBE0-D3(BJ) against ωB97M-V": {"on_each_member's_sign": {"agree": 5, "disagree": 0}, "on_each_pair's_order": {"agree": 9, "disagree": 0, "too_close_to_tell": 1}, "mean_difference": -0.03, "mean_absolute_difference_as_percent_of_the_mean_size": 2.0, "mean_absolute_difference_in_changes_between_members_as_percent_of_their_mean_size": 10.4}, "r²SCAN-D4 against ωB97M-V": {"on_each_member's_sign": {"agree": 5, "disagree": 0}, "on_each_pair's_order": {"agree": 9, "disagree": 1}, "mean_difference": -0.07, "mean_absolute_difference_as_percent_of_the_mean_size": 2.9, "mean_absolute_difference_in_changes_between_members_as_percent_of_their_mean_size": 15.0}, "B2GP-PLYP-D3(BJ) against ωB97M-V": {"on_each_member's_sign": {"agree": 5, "disagree": 0}, "on_each_pair's_order": {"agree": 10, "disagree": 0}, "mean_difference": 0.072, "mean_absolute_difference_as_percent_of_the_mean_size": 2.6, "mean_absolute_difference_in_changes_between_members_as_percent_of_their_mean_size": 8.7}, "CCSD(T) against ωB97M-V": {"on_each_member's_sign": {"agree": 3, "disagree": 0}, "on_each_pair's_order": {"agree": 3, "disagree": 0}, "mean_difference": 0.03, "mean_absolute_difference_as_percent_of_the_mean_size": 1.0, "mean_absolute_difference_in_changes_between_members_as_percent_of_their_mean_size": 1.5}}}, {"quantity": "the threshold at 0 K of dissociative ionisation, in eV", "methods_and_checks": ["A threshold is the least energy that an electron has to bring for the parts at rest, with no barrier or resonance calculated, and a negative one means that the step gives out energy. Single points in PySCF, in a triple-zeta basis with diffuse functions (quadruple zeta for CCSD(T)), on ωB97X-D3(BJ) structures, with a shared spin–orbit shift and, unless the value is vertical, zero-point energy. A member may never have been made. Each ion has the lowest form that any start reached. Other isomers weren't searched for, and may lie lower. The check that follows covers only the members that are marked as within it. On 16 measured thresholds of dissociative ionisation (of halomethanes, three hydrides and three carbonyls), ωB97M-V is off by a mean of 0.25 eV (2.1%), which passes the limit of 3% that was set beforehand, as do its trends."], "members": [{"member": "e⁻ + HfH(iPr)3 → HfH(iPr)2⁺ (rearranged) + iPr + 2 e⁻ (X = iPr, isopropyl)", "note": "HfH(iPr)2⁺ has 2 new Hf–C contacts at a bonding distance (2.56 Å) and 3 new Hf–H contacts at a bonding distance (2.17, 2.18 Å). So this value isn't comparable with an intact ion's.", "ωB97M-V": 8.52, "PBE0-D3(BJ)": 8.35, "r²SCAN-D4": 8.23, "B2GP-PLYP-D3(BJ)": 8.54}, {"member": "e⁻ + HfH(vinyl)3 → HfH(vinyl)2⁺ + C2H3 + 2 e⁻ (X = vinyl, vinyl)", "note": "HfH(vinyl)3 has 3 further Hf–C contacts at a bonding distance (2.61 Å) and 3 further Hf–H contacts at a bonding distance (2.36, 2.37 Å).", "ωB97M-V": 9.91, "PBE0-D3(BJ)": 9.83, "r²SCAN-D4": 9.75, "B2GP-PLYP-D3(BJ)": 9.95, "CCSD(T)": 9.97}, {"member": "e⁻ + HfHF3 → HfHF2⁺ + F + 2 e⁻ (X = F)", "ωB97M-V": 14.79, "PBE0-D3(BJ)": 14.67, "r²SCAN-D4": 14.83, "B2GP-PLYP-D3(BJ)": 14.82, "CCSD(T)": 14.84}, {"member": "e⁻ + HfHCl3 → HfHCl2⁺ + Cl + 2 e⁻ (X = Cl)", "ωB97M-V": 12.98, "PBE0-D3(BJ)": 12.9, "r²SCAN-D4": 13.01, "B2GP-PLYP-D3(BJ)": 12.98, "CCSD(T)": 12.97}, {"member": "e⁻ + HfH(NMe2)3 → HfH(NMe2)2⁺ + NMe2 + 2 e⁻ (X = NMe2, dimethylamido)", "ωB97M-V": 10.04, "PBE0-D3(BJ)": 9.84, "r²SCAN-D4": 9.82, "B2GP-PLYP-D3(BJ)": 10.05}], "agreement": {"margin": 0.05, "all methods": {"on_each_member's_sign": {"agree": 5, "disagree": 0}, "on_each_pair's_order": {"agree": 9, "disagree": 0, "too_close_to_tell": 1}}, "PBE0-D3(BJ) against ωB97M-V": {"on_each_member's_sign": {"agree": 5, "disagree": 0}, "on_each_pair's_order": {"agree": 9, "disagree": 0, "too_close_to_tell": 1}, "mean_difference": -0.13, "mean_absolute_difference_as_percent_of_the_mean_size": 1.2, "mean_absolute_difference_in_changes_between_members_as_percent_of_their_mean_size": 2.1}, "r²SCAN-D4 against ωB97M-V": {"on_each_member's_sign": {"agree": 5, "disagree": 0}, "on_each_pair's_order": {"agree": 10, "disagree": 0}, "mean_difference": -0.12, "mean_absolute_difference_as_percent_of_the_mean_size": 1.3, "mean_absolute_difference_in_changes_between_members_as_percent_of_their_mean_size": 5.8}, "B2GP-PLYP-D3(BJ) against ωB97M-V": {"on_each_member's_sign": {"agree": 5, "disagree": 0}, "on_each_pair's_order": {"agree": 10, "disagree": 0}, "mean_difference": 0.02, "mean_absolute_difference_as_percent_of_the_mean_size": 0.2, "mean_absolute_difference_in_changes_between_members_as_percent_of_their_mean_size": 0.6}, "CCSD(T) against ωB97M-V": {"on_each_member's_sign": {"agree": 3, "disagree": 0}, "on_each_pair's_order": {"agree": 3, "disagree": 0}, "mean_difference": 0.0333, "mean_absolute_difference_as_percent_of_the_mean_size": 0.3, "mean_absolute_difference_in_changes_between_members_as_percent_of_their_mean_size": 1.4}}}, {"quantity": "the threshold at 0 K of dissociative attachment, with the electron on what remains, in eV", "methods_and_checks": ["A threshold is the least energy that an electron has to bring for the parts at rest, with no barrier or resonance calculated, and a negative one means that the step gives out energy. Single points in PySCF, in a triple-zeta basis with diffuse functions (quadruple zeta for CCSD(T)), on ωB97X-D3(BJ) structures, with a shared spin–orbit shift and, unless the value is vertical, zero-point energy. A member may never have been made. Each ion has the lowest form that any start reached. Other isomers weren't searched for, and may lie lower. Thresholds of attachment aren't checked against measurements."], "members": [{"member": "e⁻ + HfH(iPr)3 → HfH(iPr)2⁻ + iPr (X = iPr, isopropyl)", "ωB97M-V": 2.87, "PBE0-D3(BJ)": 2.73, "r²SCAN-D4": 2.61, "B2GP-PLYP-D3(BJ)": 2.79}, {"member": "e⁻ + HfH(vinyl)3 → HfH(vinyl)2⁻ (rearranged) + C2H3 (X = vinyl, vinyl)", "note": "HfH(vinyl)3 has 3 further Hf–C contacts at a bonding distance (2.61 Å) and 3 further Hf–H contacts at a bonding distance (2.36, 2.37 Å). HfH(vinyl)2⁻ has 1 stretched or broken Hf–H bond (2.91 Å). So this value isn't comparable with an intact ion's.", "ωB97M-V": 3.17, "PBE0-D3(BJ)": 3.01, "r²SCAN-D4": 2.89, "B2GP-PLYP-D3(BJ)": 3.11, "CCSD(T)": 2.99}, {"member": "e⁻ + HfHF3 → HfHF2⁻ + F (X = F)", "ωB97M-V": 6.27, "PBE0-D3(BJ)": 6.17, "r²SCAN-D4": 6.38, "B2GP-PLYP-D3(BJ)": 6.25, "CCSD(T)": 6.15}, {"member": "e⁻ + HfHCl3 → HfHCl2⁻ + Cl (X = Cl)", "ωB97M-V": 4.36, "PBE0-D3(BJ)": 4.34, "r²SCAN-D4": 4.38, "B2GP-PLYP-D3(BJ)": 4.37, "CCSD(T)": 4.19}, {"member": "e⁻ + HfH(NMe2)3 → HfH(NMe2)2⁻ + NMe2 (X = NMe2, dimethylamido)", "ωB97M-V": 4.28, "PBE0-D3(BJ)": 4.13, "r²SCAN-D4": 4.02, "B2GP-PLYP-D3(BJ)": 4.31}], "agreement": {"margin": 0.05, "all methods": {"on_each_member's_sign": {"agree": 5, "disagree": 0}, "on_each_pair's_order": {"agree": 10, "disagree": 0}}, "PBE0-D3(BJ) against ωB97M-V": {"on_each_member's_sign": {"agree": 5, "disagree": 0}, "on_each_pair's_order": {"agree": 10, "disagree": 0}, "mean_difference": -0.114, "mean_absolute_difference_as_percent_of_the_mean_size": 2.7, "mean_absolute_difference_in_changes_between_members_as_percent_of_their_mean_size": 4.1}, "r²SCAN-D4 against ωB97M-V": {"on_each_member's_sign": {"agree": 5, "disagree": 0}, "on_each_pair's_order": {"agree": 10, "disagree": 0}, "mean_difference": -0.134, "mean_absolute_difference_as_percent_of_the_mean_size": 4.4, "mean_absolute_difference_in_changes_between_members_as_percent_of_their_mean_size": 13.3}, "B2GP-PLYP-D3(BJ) against ωB97M-V": {"on_each_member's_sign": {"agree": 5, "disagree": 0}, "on_each_pair's_order": {"agree": 10, "disagree": 0}, "mean_difference": -0.024, "mean_absolute_difference_as_percent_of_the_mean_size": 1.0, "mean_absolute_difference_in_changes_between_members_as_percent_of_their_mean_size": 3.6}, "CCSD(T) against ωB97M-V": {"on_each_member's_sign": {"agree": 3, "disagree": 0}, "on_each_pair's_order": {"agree": 3, "disagree": 0}, "mean_difference": -0.157, "mean_absolute_difference_as_percent_of_the_mean_size": 3.4, "mean_absolute_difference_in_changes_between_members_as_percent_of_their_mean_size": 1.9}}}]}